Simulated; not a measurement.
{"formula": "La2Rh4InSn3", "space_group": "P-4m2", "property": "plasma frequency and Fermi velocity", "method": {"name": "r²SCAN", "program": "The DFT code and BoltzTraP2 26.3.1", "known_error": "In our tests on 28 metals, its plasma frequencies missed the measured ones by 13% in the median and were mostly too high, most of all in the magnets Fe and FeSn, at 1.7 and 2.6 times the measured."}, "notes": ["BoltzTraP2 interpolated the bands from 616 irreducible k-points. The sums over the Fermi surface are at 300 K, without spin–orbit coupling. The plasma frequency is Drude's, unscreened. All electrons are taken to have one mean free path λ, which isn't calculated. Correlations that make electrons heavier are left out."], "structure": {"cell": {"a": 4.501, "c": 10.78}, "sites": [["La", "2g", 0, 0.5, 0.2471], ["Rh", "1a", 0, 0, 0], ["Rh", "1b", 0.5, 0.5, 0], ["Rh", "2g", 0, 0.5, 0.6342], ["In", "1c", 0.5, 0.5, 0.5], ["Sn", "1d", 0, 0, 0.5], ["Sn", "2g", 0, 0.5, 0.8733]], "relaxed_in": "r²SCAN", "starting_structure": "a calculated one from the Alexandria database"}, "values": {"plasma_frequency_eV": 3.71, "rms_fermi_velocity_1e5_m_per_s": 4.1, "resistivity_times_mean_free_path_1e-16_ohm_m2": 15.7, "lowest_plasma_frequency_eV": 2.46, "highest_plasma_frequency_eV": 4.2, "resistivity_times_mean_free_path_along_best_axis_1e-16_ohm_m2": 12.2, "resistivity_times_mean_free_path_along_worst_axis_1e-16_ohm_m2": 37.0}, "ground_state": {"method": "r²SCAN", "program": "dft", "energy_above_hull_meV_per_atom": 7, "magnetic_order": "none"}, "notes_on_the_results": {"notes": ["The plasma frequency is 4.20 eV in the ab plane and 2.46 along c, with a root mean square of 3.71. On their own k-mesh, these sums have 0.69 states per eV and atom at the Fermi level.", "The resistivity times λ is 12.2 × 10⁻¹⁶ Ω m² in the ab plane and 37.0 along c, with a harmonic mean of 15.7."]}, "run_times": {"this_property": ["r²SCAN single point with band energies (10 atoms, 196 k-points, bands at 42 k-points): 27 s on 4 vCPUs (AMD EPYC).", "r²SCAN single point with band energies, 6 runs (10 atoms, 196 k-points): from 9 s (bands at 105 k-points) to 40 s (bands at 320 k-points) on 16 vCPUs (AMD EPYC), summing to 2.8 min.", "BoltzTraP2, band interpolation and Boltzmann transport, 4 runs (10 atoms, 9 bands): from 4 s (42 irreducible k-points) to 7 s (616 irreducible k-points) on 4 vCPUs (AMD EPYC), summing to 19 s.", "Together these used 48 vCPU-minutes."]}}